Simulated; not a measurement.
{"formula": "MnPt3", "space_group": "I4/mmm", "property": "magnetic ground state among collinear orders", "method": {"name": "r²SCAN", "program": "dft", "known_error": "On metals of V to Ni other than oxides and halides in our tests, it told rightly whether a magnet has a net moment or is an antiferromagnet in 82 of 96, made strong magnets' net moments 14% too large on average, and gave moments to 13 of 22 that have no magnetic order. Its competing phases and elements may have used one too. Put on one zero, their energies agreed within 0.13 meV per atom in nine of ten, but about one magnetic run in fifty ended in another state."}, "notes": ["The moments are spins alone, and a site's is that within a sphere whose radius is about 0.4 of its atom's shortest bond.", "A label such as Pt1 counts that element's sites, in the structure's order.", "The values with spin–orbit coupling rest on a further run, with no atom moved and the spins started along c. All the others leave it out.", "r²SCAN can give a metal moments that are too large, or that the real one lacks, and can choose the wrong order."], "caution": "Some of these results are doubtful; see the notes after them.", "structure": {"cell": {"a": 3.916, "c": 15.664}, "sites": [["Mn", "4e", 0, 0, 0.1251], ["Pt", "4c", 0, 0.5, 0], ["Pt", "4d", 0, 0.5, 0.25], ["Pt", "4e", 0, 0, 0.3758]], "relaxed_in": "r²SCAN", "starting_structure": "a calculated one from the Alexandria database"}, "values": {"magnetic_order": "antiferromagnetic", "kind_of_order_is_decided_in_this_method": true, "net_moment_μB_per_formula_unit": 0.0, "site_moments_μB": {"Mn": [4.08, -4.08], "Pt1": [0.29, -0.29], "Pt3": [0.28, -0.28]}, "with_spin_orbit": {"sizes_of_spin_moments_μB": {"Mn": 4.07, "Pt": {"from": 0.0, "to": 0.27}}}, "without_it_on_the_same_k_points": {"sizes_of_spin_moments_μB": {"Mn": 4.09, "Pt": {"from": 0.0, "to": 0.3}}}, "list_of_orders": [{"order": "the ground state's order (spins opposed in none of the Mn–Mn pairs at 3.92 Å and all at 4.78 Å)", "energy_meV_per_magnetic_atom": -72}, {"order": "spins opposed in 1/5 of the Mn–Mn pairs at 3.92 Å and all at 4.78 Å", "energy_meV_per_magnetic_atom": -63}, {"order": "spins opposed in 2/5 of the Mn–Mn pairs at 3.92 Å and half at 4.78 Å", "energy_meV_per_magnetic_atom": -46}, {"order": "spins opposed in 3/5 of the Mn–Mn pairs at 3.92 Å and half at 4.78 Å", "energy_meV_per_magnetic_atom": -45}, {"order": "parallel spins", "energy_meV_per_magnetic_atom": 0}, {"order": "spins opposed in all of the Mn–Mn pairs at 3.92 Å and half at 4.78 Å", "energy_meV_per_magnetic_atom": 50}]}, "measured": ["Measured on MnPt3 (Pm-3m): net moment 1.01 μB/atom (give or take 0.08, on a bulk sample).", "Measured on MnPt3 (Cu3Au type, Pm-3m): saturation moment per atom 1.01 μB (0 K, ordered state).", "Measured on MnPt3 (Cu3Au type, Pm-3m): saturation moment per atom 1.03 μB (77 K)."], "ground_state": {"method": "r²SCAN", "program": "dft", "energy_above_hull_meV_per_atom": 22}, "notes_on_the_results": {"notes": ["By their coarse meshes of k-points, the list's energies can be several meV off.", "The crystal lies 22 meV per atom above another structure of this formula, a measured one (COD 1523341) in space group Pm-3m.", "Spins are parallel out to 3.92 Å, and opposed in all of the Mn–Mn pairs at 4.79 Å and in none at 5.54 Å. The spins form (001) layers 3.9 Å apart, two up and two down.", "This is the lowest state found from eight collinear starts. The list's distances and energies, per Mn, are from rougher runs with fewer k-points, on the structure relaxed from parallel spins. With the two compared states relaxed and with the full k-points, this state lies 78 meV per Mn below parallel spins. The list leaves out further states, from −14.0 up."]}}